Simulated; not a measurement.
{"formula": "Zn2Pt3O8", "space_group": "C2/m", "property": "Seebeck coefficient against doping and temperature", "of": {"carriers": "electrons"}, "method": {"name": "Boltzmann equation at a constant relaxation time, on r²SCAN's bands with spin–orbit coupling", "program": "The DFT code and BoltzTraP2 26.3.1", "known_error": "In our only tests with gaps over 1 eV in r²SCAN, on three oxides and TiCoSb, whose gaps reach 2.2 eV, it fell short of all 14 measured coefficients, typically by a third."}, "notes": ["BoltzTraP2 interpolated the bands from 299 k-points that symmetry leaves distinct, and misses further points near the edges by about 1 meV.", "Each mass is that of one parabolic band with as many electrons and the same conductivity or Seebeck coefficient.", "The values without an axis are for grains of all orientations side by side. In so low a symmetry the axes are the conductivity's principal ones, which are found anew at each doping and temperature.", "While one sign of carrier conducts, the coefficient depends on how the relaxation time changes with energy, and not on its length. The second set of values has scattering in proportion to the density of states, which in doped crystals missed measurements by more, nearly always falling short, and sometimes had the wrong sign.", "The highest power factor is sought among the dopings of 10¹⁷ to 10²¹ per cm³ that give the coefficient the carriers' own sign, and leave the Fermi level within 0.5 eV of the gap.", "Doping only moves the Fermi level in the static crystal's bands, which is crude at 10²¹ per cm³. Phonon drag and polarons are left out, and whether the crystal can be so doped or so heated isn't calculated.", "The remaining notes are on the crystal's structure and ground state.", "The gap of an oxide of Zn, Cd, In or tetravalent Sn in r²SCAN is often half the real one."], "structure": {"cell": {"a": 9.559, "b": 6.022, "c": 5.319, "beta": 100.87}, "sites": [["Zn", "4i", 0.3056, 0, 0.9224], ["Pt", "2a", 0, 0, 0], ["Pt", "4h", 0, 0.2509, 0.5], ["O", "4i", 0.1049, 0, 0.3643], ["O", "4i", 0.3935, 0, 0.6225], ["O", "8j", 0.1224, 0.2273, 0.8569]], "relaxed_in": "r²SCAN", "starting_structure": "a calculated one from the Alexandria database"}, "values": {"net_doping_per_cm3": [1e+18, 1e+19, 1e+20, 1e+21], "seebeck_coefficient_microvolt_per_K": {"300 K": [-636, -439, -251, -94], "600 K": [-728, -530, -333, -145], "900 K": [-764, -566, -368, -172]}, "seebeck_coefficient_with_scattering_by_density_of_states_microvolt_per_K": {"300 K": [-547, -351, -174, -73], "600 K": [-670, -472, -280, -114], "900 K": [-722, -524, -328, -140]}, "seebeck_coefficient_by_axis_microvolt_per_K": {"best conducting": {"300 K": [-640, -442, -252, -89], "600 K": [-724, -525, -328, -138], "900 K": [-757, -560, -361, -164]}, "second": {"300 K": [-630, -433, -251, -105], "600 K": [-737, -539, -343, -155], "900 K": [-772, -576, -378, -180]}, "third": {"300 K": [-622, -426, -243, -109], "600 K": [-741, -543, -348, -166], "900 K": [-785, -588, -390, -196]}}, "conductivity_over_relaxation_time_1e18_per_ohm_m_s": {"300 K": [0.023, 0.23, 2.2, 21], "600 K": [0.021, 0.21, 2.0, 19], "900 K": [0.018, 0.18, 1.8, 17]}, "conductivity_over_relaxation_time_by_axis_1e18_per_ohm_m_s": {"best conducting": {"300 K": [0.049, 0.49, 4.9, 45], "600 K": [0.044, 0.44, 4.4, 40], "900 K": [0.038, 0.38, 3.8, 35]}, "second": {"300 K": [0.01, 0.1, 0.97, 9.3], "600 K": [0.0095, 0.095, 0.94, 9.2], "900 K": [0.0089, 0.088, 0.88, 8.4]}, "third": {"300 K": [0.0093, 0.092, 0.87, 8.0], "600 K": [0.0084, 0.084, 0.83, 8.3], "900 K": [0.0081, 0.081, 0.81, 8.0]}}, "undoped_seebeck_coefficient_microvolt_per_K": {"900 K": -506}, "undoped_seebeck_coefficient_with_scattering_by_density_of_states_microvolt_per_K": {"900 K": -515}, "undoped_seebeck_coefficient_by_axis_microvolt_per_K": {"best conducting": {"900 K": -699}, "second": {"900 K": -190}, "third": {"900 K": -212}}, "undoped_conductivity_over_relaxation_time_1e18_per_ohm_m_s": {"900 K": 0.00089}, "undoped_conductivity_over_relaxation_time_by_axis_1e18_per_ohm_m_s": {"best conducting": {"900 K": 0.0016}, "second": {"900 K": 0.00054}, "third": {"900 K": 0.00049}}, "undoped_carriers_of_each_sign_per_cm3": {"900 K": 3.6e+16}, "fermi_level_above_the_conduction_band_bottom_eV": {"300 K": [-0.12, -0.06, 0.01, 0.11], "600 K": [-0.3, -0.18, -0.06, 0.09], "900 K": [-0.51, -0.33, -0.15, 0.06]}, "conductivity_mass_in_electron_masses": {"300 K": [1.2, 1.2, 1.3, 1.4], "600 K": [1.4, 1.4, 1.4, 1.5], "900 K": [1.5, 1.5, 1.5, 1.7]}, "seebeck_mass_in_electron_masses": {"300 K": [3.0, 3.0, 3.2, 3.4], "600 K": [3.1, 3.1, 3.1, 2.9], "900 K": [2.7, 2.7, 2.7, 2.5]}, "highest_power_factor_over_relaxation_time_1e10_W_per_m_K2_s": {"300 K": 20, "600 K": 41, "900 K": 50}, "doping_at_that_power_factor_per_cm3": {"300 K": 5e+20, "600 K": 8e+20, "900 K": 9e+20}, "seebeck_coefficient_at_that_power_factor_microvolt_per_K": {"300 K": -133, "600 K": -166, "900 K": -181}, "gap_of_these_bands_eV": 1.56}, "ground_state": {"method": "r²SCAN", "program": "dft", "energy_above_hull_meV_per_atom": 40, "magnetic_order": "none"}, "notes_on_the_results": {"notes": ["The bands have a gap of 1.56 eV, against a gap of 1.50 eV without spin–orbit coupling.", "Within 0.3 eV of their bottom, the conduction bands have minima at a point near k = (0.64, 0, −0.42) (2 valleys). Here k is in the reciprocal axes of the conventional cell. Valleys with a barrier of under 15 meV between them count as one.", "The undoped values hang on the gap, and the coefficient above all on the assumption that electrons and holes have the same relaxation time. At 900 K they hold only for a perfect crystal, since a real one's defects can outnumber so few carriers. At 300 and 600 K the gap is too wide for the sums to give them."]}, "run_times": {"this_property": ["r²SCAN+SOC single point with band energies, 3 runs (13 atoms, 64 k-points): from 10 s (bands at 14 k-points) to 41 s (bands at 236 k-points) on 16 vCPUs (Intel Xeon), summing to 77 s.", "BoltzTraP2, band interpolation and Boltzmann transport (13 atoms, 10 bands, 299 irreducible k-points): 8 s on 4 vCPUs (AMD EPYC).", "BoltzTraP2, band interpolation and search for valleys (13 atoms, 10 bands, 299 irreducible k-points): 5 s on 4 vCPUs (AMD EPYC).", "Together these used 21 vCPU-minutes."]}}